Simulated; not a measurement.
{"formula": "BaNi2Sn2O7", "space_group": "I4/mmm", "property": "relaxed structure and formation energy", "method": {"name": "r²SCAN+U (U = 2.4 eV on Ni)", "program": "dft", "known_error": "On oxides and halides with a U in our tests, it missed measured formation enthalpies by 0.03 eV per atom and volumes by 1% on average. Its competing phases and elements may have used any of our builds. Put on one zero, their energies agreed within 0.13 meV per atom in nine of ten, but about one magnetic run in fifty ended in another state."}, "notes": ["A learned potential took the relaxation's first steps, and DFT finished it. No distortion of lower symmetry was looked for, except any that an order of spins or orbitals brings, so the crystal may be unstable against one.", "The values with spin–orbit coupling rest on a further run, with no atom moved and the spins started along c. All the others leave it out.", "The hull is built from a list of measured and predicted phases of these elements, in the same method. Most of those were relaxed by a learned potential and then loosely by DFT, which in a few left the potential's cell as it was.", "The energies of the metals with a U, and of O₂, F₂ and Cl₂, each have a shift that is fitted to measured formation enthalpies.", "A label such as O1 counts that element's sites, in the structure's order.", "The formation energy is relative to bcc Ba, Ni's fitted energy, grey Sn and O₂'s fitted energy.", "Our list of phases has no other structure of this formula, so none was compared.", "Its gap is called direct or indirect in the zone of the magnetic cell, which is twice as large as the crystal's primitive cell and folds its bands.", "In our tests on oxides of divalent Mn or Ni, the gap in r²SCAN with a U was mostly too narrow, by up to 1.8 eV.", "r²SCAN+U can choose the wrong magnetic order, or give one to a crystal that really has none."], "values": {"formation_energy_eV_per_atom": -1.917, "energy_above_hull_meV_per_atom": 49, "band_gap_eV": 2.06, "gap_is_direct": true, "least_direct_gap_eV": 2.06, "density_g_per_cm3": 6.86, "volume_Å3_per_atom": 12.19, "magnetic_order": "antiferromagnetic", "kind_of_order_is_decided_in_this_method": true, "net_moment_μB_per_formula_unit": 0.0, "formation_energy_with_spin_orbit_eV_per_atom": -1.913, "band_gap_with_spin_orbit_eV": 2.06, "dimensions_of_bonding": 3, "is_polar": false, "nearest_neighbours_Å": {"Sn–O": 2.02, "Ni–O": 2.08, "Ba–O": 2.94}, "neighbours": {"Ba": "12 O (4 at 2.94 and 8 at 2.95 Å) [BaO₁₂ cuboctahedron]", "Ni": "6 O (4 at 2.08 and 2 at 2.15 Å) [NiO₆ octahedron, angles 85 to 95°]", "Sn": "6 O (1 at 2.02, 1 at 2.04 and 4 at 2.08 Å) [SnO₆ octahedron]", "O1": "2 Sn at 2.02 Å (180° apart) and 4 Ba at 2.94 Å", "O2": "1 Sn at 2.04 Å and 4 Ni at 2.08 Å", "O3": "2 Sn at 2.08 Å, 1 Ni at 2.15 Å and 2 Ba at 2.95 Å"}, "shortest_distances_of_other_pairs_Å": {"Ni–Ni": 2.94, "Ni–Sn": 3.04, "Ba–Sn": 3.56}, "lowest_mixture_of_other_formulas": [{"formula": "BaSnO3", "space_group": "Pm-3m", "share_of_atoms": 0.417, "formation_energy_eV_per_atom": -2.552, "structure_is_from": "the Materials Project"}, {"formula": "NiO", "space_group": "Fm-3m", "share_of_atoms": 0.333, "formation_energy_eV_per_atom": -1.234, "structure_is_from": "the Materials Project"}, {"formula": "SnO2", "space_group": "P4_2/mnm", "share_of_atoms": 0.25, "formation_energy_eV_per_atom": -1.968, "structure_is_from": "the Materials Project"}], "energy_above_that_mixture_meV_per_atom": 49}, "structure": {"cell": {"a": 4.152, "c": 16.966}, "sites": [["Ba", "2a", 0, 0, 0], ["Ni", "4d", 0, 0.5, 0.25], ["Sn", "4e", 0, 0, 0.3809], ["O", "2b", 0, 0, 0.5], ["O", "4e", 0, 0, 0.2607], ["O", "8g", 0, 0.5, 0.1235]], "relaxed_in": "r²SCAN+U (U = 2.4 eV on Ni)", "before_relaxation": {"source": "a calculated one from the Alexandria database", "space_group": "I4/mmm", "cell": {"a": 4.204, "c": 17.202}, "sites": [["Ba", "2a", 0, 0, 0], ["Ni", "4d", 0, 0.5, 0.25], ["Sn", "4e", 0, 0, 0.3812], ["O", "2b", 0, 0, 0.5], ["O", "4e", 0, 0, 0.2615], ["O", "8g", 0, 0.5, 0.1236]]}}, "notes_on_the_results": {"notes": ["Through its 12 O, Ba shares faces with 4 Ba and 8 Sn, and corners with 4 Ba and 8 Ni. Through its 6 O, Ni shares edges with 4 Ni and 4 Sn, and corners with 4 Ba and 4 Ni (Ni–O–Ni 170°). Through its 6 O, Sn shares faces with 4 Ba, edges with 4 Ni, and corners with 5 Sn (Sn–O–Sn 176 to 180°).", "Occupations of the d shells' natural orbitals, out of 1 for each spin, with U = 2.4 eV on Ni: Ni, majority 1.00 × 4, 0.99 and minority 1.00 × 3, 0.15 × 2."]}, "run_times": {"relaxation_and_ground_state": ["The learned potential PET-OMat, first guess at the structure, which DFT may not use (12 atoms): 7 s on 4 vCPUs (Intel Xeon).", "r²SCAN+U single point, 12 runs: from 9 s (12 atoms, 64 k-points, spin-polarised, light settings) to 37 s (12 atoms, 243 k-points, spin-polarised) on 4 vCPUs (AMD EPYC), summing to 3.8 min.", "r²SCAN+U single point (24 atoms, 160 k-points, spin-polarised): 19 s on 16 vCPUs (AMD EPYC).", "r²SCAN+U relaxation (12 atoms, 64 k-points, spin-polarised, 5 steps): 20 s on 4 vCPUs (AMD EPYC).", "r²SCAN+U relaxation (24 atoms, 36 k-points, spin-polarised, 5 steps): 16 s on 16 vCPUs (AMD EPYC).", "r²SCAN+U single point with band energies, 2 runs (24 atoms, 160 k-points, spin-polarised): 20 s (bands at 4 k-points) and 28 s (bands at 63 k-points) on 16 vCPUs (AMD EPYC).", "r²SCAN+U single point with band energies (24 atoms, 24 k-points, bands at 10 k-points, spin-polarised): 29 s on 4 vCPUs (AMD EPYC).", "r²SCAN+U+SOC single point with band energies (24 atoms, 24 k-points, bands at 10 k-points): 1.8 min on 16 vCPUs (AMD EPYC).", "Together these used 69 vCPU-minutes."]}}